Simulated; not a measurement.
{"formula": "WPd2Pt", "space_group": "P4mm", "property": "Bader charges", "method": {"name": "r²SCAN, with Bader's analysis of the density", "program": "our DFT code", "known_error": "In our tests on over 100 crystals, our DFT code's and VASP's mean charges of an element differed by 0.01 e in the median, and by about 0.3 e at most, in perchlorates, where our DFT code's match a calculation with all the electrons."}, "notes": ["Sites are numbered by element in the order of the structure's list, and are given only where an element's atoms differ by 0.05 e or more.", "A Bader charge is not an oxidation state: in a salt it's usually smaller, and in an alloy it also counts how the atoms share the space.", "Our own script averages the atoms' charges, and gives any maximum of the density on a bond between two like atoms of a non-metal or metalloid to those atoms.", "Electrons between the atoms, as in an electride, count as an atom's unless the density has a maximum there.", "The values leave out spin–orbit coupling."], "structure": {"cell": {"a": 2.769, "c": 7.893}, "sites": [["W", "1a", 0, 0, 0], ["Pd", "1a", 0, 0, 0.4984], ["Pd", "1b", 0.5, 0.5, 0.2406], ["Pt", "1b", 0.5, 0.5, 0.7597]], "relaxed_in": "r²SCAN", "starting_structure": "a calculated one from the Alexandria database"}, "values": {"mean_charges_e": {"W": 0.94, "Pd": -0.2, "Pt": -0.53}, "charges_of_unlike_sites_e": {"Pd1": -0.05, "Pd2": -0.36}, "mean_basin_volumes_Å3": {"W": 13.3, "Pd": 15.3, "Pt": 16.6}}, "ground_state": {"method": "r²SCAN", "program": "our DFT code", "energy_above_hull_meV_per_atom": 53, "magnetic_order": "none"}, "run_times": {"this_property": ["Our DFT code, r²SCAN single point with Bader charges (4 atoms, 3,468 k-points): 57 s on 4 vCPUs (Intel Xeon)."]}}